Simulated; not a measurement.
{"formula": "Er2S3", "space_group": "P2_1/m", "property": "formation and cohesive energy", "units": {"formation energy": "eV per atom"}, "notes": ["The measured volume is a single paper's, mostly at room temperature, and other papers' can differ from it by 1 or 2%.", "These energies are for 0 K, without zero-point motion, and without spin–orbit coupling unless their method names it.", "The starting structure is a measured one from the Crystallography Open Database, with 30 atoms in the primitive cell.", "Our PAW files hold the 4f electrons of Er in the core, as those of a trivalent ion, so its 4f moments and levels are left out unless a method treats that shell by name.", "A method without structure_from relaxed the crystal itself. Its time sums all of its runs on this crystal, with any search of magnetic orders. A method with structure_from starts from that ground state, whose runs its time leaves out, and so does one with relaxed_again_from, which then relaxes the crystal by its own method. Runs on elements and free atoms, which many crystals share, are mostly left out too. Machines differ, so like runs' times can differ severalfold. K-points are counted before symmetry."], "calculated": {"the local density approximation": [{"method": "LDA", "program": "our DFT code", "notes": ["Its PAW files were made for PBE, and in tests two programs' LDA formation energies typically differed by 0.01 eV per atom, and by 0.02 in oxides."], "values": {"formation energy": -2.169}, "volume_above_measured_percent": -5.6, "vCPU_hours": 0.39, "longest_run": "Our DFT code, LDA single point (30 atoms, 16 k-points, spin-polarised): 40 s on 4 vCPUs (AMD EPYC)"}], "GGAs": [{"method": "BLYP", "program": "our DFT code", "values": {"formation energy": -2.155}, "volume_above_measured_percent": 7.0, "vCPU_hours": 0.69, "longest_run": "Our DFT code, BLYP relaxation (30 atoms, 16 k-points, 9 steps): 87 s on 16 vCPUs (AMD EPYC)"}, {"method": "PBE", "program": "VASP 6.6.1", "values": {"formation energy": -2.076}, "volume_above_measured_percent": 1.8}, {"method": "PBE", "program": "our DFT code", "values": {"formation energy": -2.083}, "volume_above_measured_percent": 1.8, "vCPU_hours": 0.35, "longest_run": "Our DFT code, PBE single point (30 atoms, 16 k-points, spin-polarised): 44 s on 4 vCPUs (AMD EPYC)"}, {"method": "PBEsol", "program": "our DFT code", "values": {"formation energy": -2.126}, "volume_above_measured_percent": -2.7, "vCPU_hours": 0.43, "longest_run": "Our DFT code, PBEsol single point (30 atoms, 16 k-points, spin-polarised): 47 s on 4 vCPUs (AMD EPYC)"}, {"method": "PBEsol", "program": "VASP 6.6.1", "values": {"formation energy": -2.119}, "volume_above_measured_percent": -2.7}, {"method": "revPBE", "program": "our DFT code", "values": {"formation energy": -2.014}, "volume_above_measured_percent": 4.3, "vCPU_hours": 0.62, "longest_run": "Our DFT code, revPBE relaxation (30 atoms, 16 k-points, 8 steps): 62 s on 16 vCPUs (Intel Xeon)"}, {"method": "RPBE", "program": "our DFT code", "values": {"formation energy": -2.004}, "volume_above_measured_percent": 5.2, "vCPU_hours": 0.45, "longest_run": "Our DFT code, RPBE single point (30 atoms, 16 k-points, spin-polarised): 45 s on 4 vCPUs (AMD EPYC)"}], "GGAs with dispersion forces": [{"method": "BEEF-vdW", "program": "VASP 6.6.1", "values": {"formation energy": -2.112}, "volume_above_measured_percent": 2.6}, {"method": "optB86b-vdW", "program": "VASP 6.6.1", "values": {"formation energy": -2.187}, "volume_above_measured_percent": -0.7}, {"method": "optB88-vdW", "program": "VASP 6.6.1", "values": {"formation energy": -2.237}, "volume_above_measured_percent": 0.7}, {"method": "PBE+D3", "program": "our DFT code", "values": {"formation energy": -2.165}, "volume_above_measured_percent": -1.7, "vCPU_hours": 0.49, "longest_run": "Our DFT code, PBE+D3 relaxation (30 atoms, 16 k-points, 7 steps): 54 s on 16 vCPUs (Intel Xeon)"}, {"method": "rev-vdW-DF2", "program": "VASP 6.6.1", "values": {"formation energy": -2.183}, "volume_above_measured_percent": -0.6}, {"method": "revPBE+D3", "program": "our DFT code", "values": {"formation energy": -2.198}, "volume_above_measured_percent": -2.6, "vCPU_hours": 0.5, "longest_run": "Our DFT code, revPBE+D3 relaxation (30 atoms, 16 k-points, 7 steps): 57 s on 16 vCPUs (Intel Xeon)"}, {"method": "rVV10", "program": "VASP 6.6.1", "values": {"formation energy": -2.154}, "volume_above_measured_percent": 2.8}, {"method": "vdW-DF-cx", "program": "VASP 6.6.1", "values": {"formation energy": -2.176}, "volume_above_measured_percent": -1.9}, {"method": "vdW-DF2", "program": "VASP 6.6.1", "values": {"formation energy": -2.251}, "volume_above_measured_percent": 8.1}, {"method": "vdW-DF3-opt2", "program": "VASP 6.6.1", "values": {"formation energy": -2.188}, "volume_above_measured_percent": -1.1}], "meta-GGAs": [{"method": "LAK", "program": "VASP 6.6.1", "values": {"formation energy": -2.35}, "volume_above_measured_percent": 3.5}, {"method": "MS2", "program": "VASP 6.6.1", "values": {"formation energy": -2.208}, "volume_above_measured_percent": -0.7}, {"method": "OFR2", "program": "VASP 6.6.1", "notes": ["In our tests this functional took one or more elements, which it isn't run on, to energies that seem too low by over 0.1 eV per atom. A compound could do the same."], "values": {"formation energy": -2.234}, "volume_above_measured_percent": -2.0}, {"method": "revTPSS", "program": "VASP 6.6.1", "notes": ["In our tests this functional took one or more elements, which it isn't run on, to energies that seem too low by over 0.1 eV per atom. A compound could do the same."], "values": {"formation energy": -2.15}, "volume_above_measured_percent": 0.2}, {"method": "r²SCAN+D3", "program": "our DFT code", "values": {"formation energy": -2.419}, "volume_above_measured_percent": -0.9, "vCPU_hours": 0.34, "longest_run": "Our DFT code, r²SCAN+D3 relaxation (30 atoms, 16 k-points, 5 steps): 21 s on 16 vCPUs (Intel Xeon)"}, {"method": "SCAN", "program": "VASP 6.6.1", "values": {"formation energy": -2.355}, "volume_above_measured_percent": -0.6}], "hybrid functionals": [{"method": "HSE06+D3", "program": "our DFT code", "values": {"formation energy": -2.397}, "volume_above_measured_percent": -3.6, "vCPU_hours": 8.0, "longest_run": "Our DFT code, HSE06+D3 relaxation (30 atoms, 10 k-points, 6 steps): 11 min on 32 vCPUs (Intel Xeon)"}, {"method": "PBE0", "program": "our DFT code", "values": {"formation energy": -2.314}, "volume_above_measured_percent": 0.6, "vCPU_hours": 3.9, "longest_run": "Our DFT code, PBE0 relaxation (30 atoms, 10 k-points, 4 steps): 4.4 min on 32 vCPUs (AMD EPYC)"}, {"method": "r²SCAN0", "program": "our DFT code", "values": {"formation energy": -2.49}, "volume_above_measured_percent": 0.1, "vCPU_hours": 4.1, "longest_run": "Our DFT code, r²SCAN0 relaxation (30 atoms, 10 k-points, 4 steps): 4.7 min on 32 vCPUs (AMD EPYC)"}, {"method": "r²SCANh", "program": "our DFT code", "values": {"formation energy": -2.431}, "volume_above_measured_percent": 0.4, "vCPU_hours": 3.8, "longest_run": "Our DFT code, r²SCANh relaxation (30 atoms, 10 k-points, 4 steps): 4.6 min on 32 vCPUs (AMD EPYC)"}]}, "without_a_value": [{"methods": ["HSE06 in VASP"], "why": "Our set-up doesn't run it."}, {"methods": ["AM05 in VASP"], "why": "It ran, and gave no value of this that we count. Its report says: Elemental S couldn't be calculated in AM05, so there is no formation energy."}, {"methods": ["r²SCAN in ABINIT"], "why": "Our set-up doesn't run it."}, {"methods": ["r²SCAN-L in VASP"], "why": "Our set-up doesn't run it."}]}